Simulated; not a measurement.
{"formula": "SrPt6B2", "space_group": "P6/mmm", "property": "optical response and colour of a metal", "method": {"name": "r²SCAN", "program": "dft", "known_error": "In our tests on 21 metals, its reflectance near 633 nm missed the measured one by 4 percentage points in the median, but by 19 to 28 in copper, TiN and AuAl₂, and in an earlier test by 38 in VN."}, "notes": ["The spectrum is that of independent particles, without local fields or spin–orbit coupling. The free electrons' damping isn't calculated, but taken as 0.1 eV. The transitions between bands are smeared by 0.1 eV, and their lifetimes, which would smooth peaks and dips, are left out.", "A reflectance is a flat surface's at normal incidence, and the colour is that of its mirror reflection in daylight. They and ε are means over polarisations. The film is free-standing and has that mean ε, and the sunlight is AM1.5G. The sphere is far smaller than the wavelength, and a value for a range is a mean over photon energy.", "The lowest plasmon is taken as the first energy at which ε₁ rises through zero with an ε₂ under 2, or under 5 if that zero is sharp. The strongest peak of energy loss can lie far higher. Over 8 eV ε₁ often grazes zero, so the plasmon can be many eV wide, and another zero could have counted. Its energy hasn't been tested against measurement."], "values": {"unscreened_plasma_energy_of_free_electrons_eV": 5.06, "least_unscreened_plasma_energy_over_polarisations_eV": 4.96, "polarisation_of_plasmon_and_onset": "none, as they are those of the mean ε", "lowest_plasmon_eV": 10.13, "interband_onset_eV": null, "reflectance_percent": {"450 nm": 53, "550 nm": 50, "633 nm": 50, "650 nm": 49}, "permittivity_at_633_nm": {"ε1": -0.5, "ε2": 15}, "interband_ε2": {"0.5 eV": 34, "0.75 eV": 36, "1 eV": 37, "1.25 eV": 31, "1.5 eV": 17, "2 eV": 15, "3 eV": 12, "5 eV": 5.4}, "plasmonic_quality_−ε1/ε2_at_633_nm": 0.03, "colour_CIELAB": {"L*": 76, "a*": 0, "b*": -2, "C*": 2}, "sunlight_absorbed_by_an_opaque_piece_percent": 40, "daylight_through_a_10_nm_film_percent": 29, "width_of_hyperbolic_range_eV": 0.0, "absorption_of_a_small_sphere_in_water_um2_per_um3": {"400 to 700 nm": 19, "700 to 1350 nm": 6.2}, "mean_interband_ε2_from_800_to_2500_nm": 31}, "structure": {"cell": {"a": 5.64, "c": 5.482}, "sites": [["Sr", "1a", 0, 0, 0], ["Pt", "6i", 0.5, 0, 0.2465], ["B", "2d", "1/3", "2/3", 0.5]], "relaxed_in": "r²SCAN", "starting_structure": "a guess, made by putting other elements into another crystal's structure, and relaxing or resizing it with learned potentials"}, "ground_state": {"method": "r²SCAN", "program": "dft", "energy_above_hull_meV_per_atom": 0, "magnetic_order": "none"}, "notes_on_the_results": {"notes": ["The free electrons' plasma energy is 5.06 eV (5.0 across c and 5.3 along c). The mean ε₁ first rises through zero at 2.09 eV, but with an ε₂ of 15 that is too damped to count as a plasmon. The lowest zero that is sharp, or has little loss, is the plasmon at 10.13 eV.", "The mean ε₂ of the transitions between bands is already over 1 at 0.3 eV, the lowest energy that is looked at, so no onset is given. A clear window, in which it stays under 1 just above the plasmon, is looked for only where the plasmon lies under 5 eV.", "At 633 nm, by axis, ε is −2.7 + 16i across c and 4.0 + 12i along c. Depending on the polarisation, it reflects 54% across c and 41% along c, a contrast of 13 points.", "The absorption of a small sphere of it in water has no strong, clear peak between 0.5 and 5 eV, but rises to 70 μm² per μm³ by 5 eV. The sphere's plasmon needs ε₁ near −3.5 and a small ε₂.", "From 3.94 eV to 5.58 eV, ε₁ is negative for one polarisation and positive for another, and that is the widest of several such stretches. But to count as hyperbolic it has to be larger in size than ε₂ in both, and no such range is 0.05 eV wide. Within that stretch it comes nearest at 5.08 eV, where ε is 1.6 + 5.9i across c and −1.7 + 4.6i along c."]}, "run_times": {"this_property": ["r²SCAN single point with independent-particle optics (9 atoms, 8×8×8 k-mesh, 145 bands, k·p interpolation between the k-points): 95 s on 4 vCPUs (AMD EPYC)."]}}